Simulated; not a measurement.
{"formula": "AgFe2GaTe4", "space_group": "I-42m", "property": "effective masses", "method": {"name": "r²SCAN+rVV10 without spin–orbit coupling or phonons, as the bare bands' conductivity masses, averaged over each edge's carriers at 300 K", "program": "The DFT code and BoltzTraP2 26.3.1", "known_error": "We have no test on magnets, whose masses depend strongly on the functional."}, "notes": ["A carrier's mass is the harmonic mean over directions.", "The distance to the next band is the least at one k-point, among the states within 0.1 eV of the edge.", "Spin–orbit coupling on its heavy atoms can change the masses markedly.", "The moments are held in their order, which a real crystal may have lost at 300 K. Another order, even of nearly the same energy, can halve or double a heavy mass.", "Coordinates of k are in the reciprocal axes of the conventional cell.", "The remaining notes are on the crystal's structure and ground state.", "r²SCAN's large moments can open a gap in a chalcogenide or pnictide of Fe, Co or Ni that is really a metal, as FeSe is, though a real gap may also be over twice as wide.", "r²SCAN+rVV10 can choose the wrong magnetic order, or give one to a crystal that really has none."], "caution": "Some of these results are doubtful; see the notes after them.", "values": {"electron_mass_mₑ": 1.5, "electron_masses_by_direction_mₑ": {"in the ab plane": 1.5, "along c": 1.4}, "electron_density_of_states_mass_mₑ": 1.2, "effective_density_of_conduction_states_at_300_K_per_cm3": 3.2e+19, "conduction_bottom_at": "Γ", "distance_to_the_next_conduction_band_of_its_spin_eV": 0.6, "hole_mass_mₑ": 1.3, "hole_masses_by_direction_mₑ": {"in the ab plane": 0.91, "along c": 5.3}, "hole_density_of_states_mass_mₑ": 3.5, "effective_density_of_valence_states_at_300_K_per_cm3": 1.6e+20, "valence_top_at": "zone-boundary point k = (0.5, 0.5, 0)", "distance_to_the_next_valence_band_of_its_spin_eV": 0.69}, "structure": {"cell": {"a": 6.135, "c": 12.218}, "sites": [["Ag", "2a", 0, 0, 0], ["Fe", "4d", 0, 0.5, 0.25], ["Ga", "2b", 0, 0, 0.5], ["Te", "8i", 0.2411, 0.2411, 0.3698]], "relaxed_in": "r²SCAN+rVV10", "starting_structure": "a calculated one from the Materials Project"}, "ground_state": {"method": "r²SCAN+rVV10", "program": "dft", "energy_above_hull_meV_per_atom": 83, "magnetic_order": "antiferromagnetic"}, "notes_on_the_results": {"notes": ["The gap of these bands, 0.31 eV, is well under HSE06's, 1.93, but HSE06 can overstate the gaps of such compounds, so either may be the nearer.", "The real crystal may be a metal, without these band edges."]}, "run_times": {"this_property": ["r²SCAN+rVV10 single point with band energies, 6 runs (8 atoms, 180 k-points, spin-polarised): from 16 s (bands at 1 k-point) to 61 s (bands at 320 k-points) on 16 vCPUs (AMD EPYC), summing to 4.2 min.", "BoltzTraP2, band interpolation and Boltzmann transport (8 atoms, 6 bands, 592 irreducible k-points): 9 s on 4 vCPUs (AMD EPYC).", "Together these used 69 vCPU-minutes."]}}